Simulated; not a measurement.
{"formula": "Cs3Ca2H7", "space_group": "Cmmm", "property": "band gap", "method": {"name": "HSE06, without phonons or spin–orbit coupling, but for the values that name the coupling", "program": "dft", "known_error": "In our tests on 150 semiconductors to which it gave 1 to 4 eV, HSE06 missed the measured gap by 0.3 eV on average, and was up to about 1 eV too narrow in ionic ones."}, "notes": ["Coordinates of k are in the reciprocal axes of the conventional cell."], "caution": "The crystal's structure or ground state is in some doubt; see the notes after the results.", "structure": {"cell": {"a": 4.62, "b": 24.428, "c": 4.471}, "sites": [["Cs", "2a", 0, 0, 0], ["Cs", "4i", 0, 0.1868, 0], ["Ca", "4j", 0, 0.4056, 0.5], ["H", "2c", 0.5, 0, 0.5], ["H", "4i", 0, 0.4054, 0], ["H", "4j", 0, 0.0944, 0.5], ["H", "4j", 0, 0.3119, 0.5]], "relaxed_in": "r²SCAN+rVV10", "starting_structure": "a calculated one from the Alexandria database"}, "values": {"band_gap_eV": 3.78, "gap_type": "indirect", "valence_top_at": "zone-boundary point k = (0, 1, 0.5)", "conduction_bottom_at": "zone-boundary point k = (0, 0, 0.5)", "least_direct_gap_eV": 3.88, "least_direct_gap_at": "zone-boundary point k = (0, 1, 0.5)", "band_gap_with_spin_orbit_eV": 3.78}, "ground_state": {"method": "r²SCAN+rVV10", "program": "dft", "energy_above_hull_meV_per_atom": 16, "band_gap_eV": 3.13, "magnetic_order": "none"}, "notes_on_the_results": {"notes": ["At their nearest, the two edges' k-points lie 0.26 Å⁻¹ apart.", "Spin–orbit coupling doesn't change the gap in r²SCAN on this structure, and so is taken not to change HSE06's.", "The remaining notes are on the crystal's structure and ground state.", "Another structure of this formula, one from Alexandria in space group I4/mmm, lies 15 meV per atom below the crystal."]}, "run_times": {"this_property": ["HSE06 single point with band energies (12 atoms, 32 k-points, bands at 5 k-points): 17 s on 16 vCPUs (Intel Xeon).", "r²SCAN single point, 2 runs (12 atoms): 7 s (48 k-points) and 12 s (144 k-points) on 4 vCPUs (Intel Xeon).", "r²SCAN single point with band energies (12 atoms, 48 k-points, bands at 84 k-points): 10 s on 16 vCPUs (Intel Xeon).", "r²SCAN single point with band energies, 2 runs (12 atoms, 48 k-points): 9 s (bands at 24 k-points) and 13 s (bands at 43 k-points) on 4 vCPUs (Intel Xeon).", "r²SCAN+SOC single point with band energies (12 atoms, 48 k-points, with a search for the band edges over many further k-points): 12 s on 16 vCPUs (Intel Xeon).", "Together these used 13 vCPU-minutes.", "Of these, the runs added for a study of the band edges with spin–orbit coupling (methods run: r²SCAN, r²SCAN+SOC) used 8.6 vCPU-minutes.", "A calculation may also rest on runs that weren't added for it."]}}